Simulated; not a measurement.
{"formula": "Mg2B24C", "space_group": "P-4n2", "property": "surface energy and band edges", "of": {"face": "(1 0 0)", "terminations": ["2 B, with 2 B at 0.15 Å and B at 0.33 Å beneath it as cut", "Mg2C, with 2 B at 0.70 Å beneath it as cut"]}, "method": {"name": "r²SCAN on a slab, with HSE06 for the band edges that are marked so", "program": "dft", "known_error": "In our tests on ten faces, ionisation energies were on average 0.4 eV off in HSE06 and 0.8 in r²SCAN, and up to 1.1 and 1.7 too low (MgO), and seven faces' affinities 0.3 and 0.4 eV off on average, and up to 0.9 and 1.2; the surface energy is untested."}, "notes": ["The band edges are the crystal's own, and leave out the face's states in the gap, which either side may hold.", "The cut breaks 22.0 Mg–B (2.12 to 2.47 Å), 8.8 B–B (1.76 to 1.85 Å) and 4.4 B–C (1.67 Å) bonds per nm², for the two new faces together.", "The slab's two sides differ, so its energy and stress are their means, and any pair of numbers is in the order of the terminations.", "The slab is bare and stoichiometric. A learned potential (PET-OMat) chose its cut and starting positions, from which r²SCAN relaxed it, with its middle held. A reconstruction may have been missed.", "The remaining notes are on the crystal's structure and ground state.", "The gap in r²SCAN is typically 20 to 30% too narrow, by our tests."], "caution": "Some of these results are doubtful; see the notes after them.", "structure": {"cell": {"a": 8.947, "c": 5.077}, "sites": [["Mg", "2a", 0, 0, 0], ["Mg", "2c", 0, 0.5, 0.25], ["B", "8i", 0.0778, 0.2407, 0.9153], ["B", "8i", 0.0797, 0.3252, 0.5985], ["B", "8i", 0.0926, 0.7692, 0.0874], ["B", "8i", 0.0985, 0.6938, 0.4164], ["B", "8i", 0.116, 0.1283, 0.6245], ["B", "8i", 0.2354, 0.2514, 0.4149], ["C", "2b", 0, 0, 0.5]], "relaxed_in": "r²SCAN", "starting_structure": "a calculated one from the Materials Project", "slab": {"atoms": 162, "thickness_A": 26.8, "surface_cell": {"a": 5.08, "b": 8.95, "gamma": 90.0}}}, "values": {"mean_surface_energy_J_per_m2": 2.94, "ionisation_energy_eV": [5.77, 4.52], "electron_affinity_eV": [3.03, 1.77], "ionisation_energy_hse06_eV": [6.12, 4.88], "electron_affinity_hse06_eV": [2.73, 1.49], "filled_surface_states_above_valence_top_eV": 0.65, "empty_surface_states_below_conduction_bottom_eV": 1.7, "mean_tensile_surface_stress_averaged_over_directions_N_per_m": -0.4, "outer_atoms_move_out_from_slab_middle_A": [{"B": -0.22}, {"Mg": {"least": 0.14, "greatest": 0.36}, "C": -0.23}]}, "ground_state": {"method": "r²SCAN", "program": "dft", "energy_above_hull_meV_per_atom": 0, "magnetic_order": "none"}, "notes_on_the_results": {"notes": ["The slab has a gap of at most 0.4 eV, because its faces have states of their own or charge passes between them. Moments or a larger reconstruction could widen the gap and lower the energy.", "The face's states suggest that broken B–B and B–C bonds are left dangling, and a face that rebonds can have a far lower energy and other band edges.", "Another cut of this face, which the learned potential puts about as low or lower, wasn't calculated to the end or failed a check."]}, "run_times": {"this_property": ["The learned potential PET-OMat, first guess at the structure, which DFT may not use (54 atoms): 16 s on 4 vCPUs (AMD EPYC).", "The learned potential PET-OMat, screening and relaxations of candidate slabs, 5 runs: from 9 s (at most 128 atoms) to 8.6 min (at most 200 atoms, 4 faces) on 16 vCPUs, summing to 19 min.", "r²SCAN single point, 33 runs: from 16 s (54 atoms, 108 k-points) to 9.7 min (216 atoms, 49 k-points, cell with vacuum) on 16 vCPUs (AMD EPYC), summing to 84 min.", "r²SCAN single point, 3 runs (54 atoms): from 24 s (36 k-points) to 29 s (32 k-points) on 4 vCPUs (AMD EPYC), summing to 80 s.", "r²SCAN relaxation in a fixed cell, 12 runs (cell with vacuum): from 48 s (108 atoms, 8 k-points, 8 steps) to 4.8 min (162 atoms, 24 k-points, 8 steps) on 16 vCPUs (AMD EPYC), summing to 26 min.", "r²SCAN single point with band energies, 3 runs (cell with vacuum): from 1.7 min (162 atoms, 18 k-points, bands at 22 k-points) to 4.7 min (216 atoms, 16 k-points, bands at 20 k-points) on 16 vCPUs (AMD EPYC), summing to 11 min.", "r²SCAN single point with band energies, 2 runs (54 atoms, bands at 1 k-point): 16 s (16 k-points) and 26 s (45 k-points) on 4 vCPUs (AMD EPYC).", "HSE06 single point with band energies (54 atoms, 45 k-points, bands at 1 k-point): 94 s on 16 vCPUs (AMD EPYC).", "HSE06 single point, 3 runs (108 atoms, 8 k-points, cell with vacuum): 30 to 57 min each on 16 vCPUs (AMD EPYC), summing to 2.1 h.", "HSE06 single point, 2 runs (162 atoms, cell with vacuum): 44 min (4 k-points) and 61 min (9 k-points) on 32 vCPUs (AMD EPYC).", "Together these used 127 vCPU-hours.", "These runs were for 6 cuts of its faces together."]}}